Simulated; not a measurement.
{"formula": "Cs2NaCaCl5", "space_group": "Cmc2_1", "property": "effective masses", "method": {"name": "r²SCAN+rVV10 without spin–orbit coupling or phonons, as the bare bands' conductivity masses, averaged over each edge's carriers at 300 K", "program": "The DFT code and BoltzTraP2 26.3.1", "known_error": "We have no test on bands as narrow as its holes', whose masses depend strongly on the functional, and whose real carriers often hop as small polarons, while in our tests the electrons' masses of 12 semiconductors were 8% off HSE06's."}, "notes": ["A carrier's mass is the harmonic mean over directions.", "The distance to the next band is the least at one k-point, among the states within 0.1 eV of the edge.", "Values are capped at 50 mₑ. A heavier mass is only rough, and the interpolation's noise can make it far too light.", "Coordinates of k are in the reciprocal axes of the conventional cell.", "The remaining notes are on the crystal's structure and ground state.", "The gap of a halide in r²SCAN+rVV10 is typically 25 to 35% too narrow, by our tests."], "caution": "The crystal's structure or ground state is in some doubt; see the notes after the results.", "structure": {"cell": {"a": 4.29, "b": 18.511, "c": 14.25}, "sites": [["Cs", "4a", 0, 0.1073, 0], ["Cs", "4a", 0, 0.1399, 0.3947], ["Na", "4a", 0, 0.4891, 0.2217], ["Ca", "4a", 0, 0.2062, 0.6823], ["Cl", "4a", 0, 0.0623, 0.6374], ["Cl", "4a", 0, 0.2833, 0.0588], ["Cl", "4a", 0, 0.3142, 0.3058], ["Cl", "4a", 0, 0.3546, 0.6949], ["Cl", "4a", 0, 0.495, 0.9021]], "relaxed_in": "r²SCAN+rVV10", "starting_structure": "a calculated one from the Alexandria database"}, "values": {"electron_mass_mₑ": 0.64, "electron_masses_by_direction_mₑ": {"along a": 0.44, "along c": 0.72, "along b": 0.96}, "electron_density_of_states_mass_mₑ": 0.65, "effective_density_of_conduction_states_at_300_K_per_cm3": 1.3e+19, "conduction_bottom_at": "Γ", "distance_to_the_next_conduction_band_eV": 0.04, "hole_mass_mₑ": 16, "hole_masses_by_direction_mₑ": {"along a": 11, "along b": 13, "along c": "over 50"}, "hole_density_of_states_mass_mₑ": 20, "effective_density_of_valence_states_at_300_K_per_cm3": 2.3e+21, "valence_top_at": "near k = (0.12, 0, 0)", "distance_to_the_next_valence_band_eV": 0.0}, "ground_state": {"method": "r²SCAN+rVV10", "program": "dft", "energy_above_hull_meV_per_atom": 61, "magnetic_order": "none"}, "notes_on_the_results": {"notes": ["The valence band comes within 0.02 eV of its top at Γ too.", "Holes, whose edge lies at a point near k = (0.12, 0, 0): 11.1 mₑ along a, 13.4 along b and 51 along c, with a harmonic mean of 16.3. Their band comes within 0.02 eV of that edge at Γ, where the gap counts as direct. Their density-of-states mass, with all bands and valleys, is 20.1 mₑ. At the edge's own wavevector, the next band lies 0.02 eV lower. Among the states within 0.1 eV of the edge, that vertical distance falls to zero.", "The remaining notes are on the crystal's structure and ground state.", "The crystal's relaxation moved far from the starting structure."]}, "run_times": {"this_property": ["r²SCAN+rVV10 single point with band energies, 5 runs (18 atoms, 20 k-points): from 19 s (bands at 28 k-points) to 2.6 min (bands at 320 k-points) on 16 vCPUs, summing to 5.8 min.", "r²SCAN+rVV10 single point with band energies (18 atoms, 20 k-points, bands at 1 k-point): 24 s on 4 vCPUs (Intel Xeon).", "BoltzTraP2, band interpolation and Boltzmann transport (18 atoms, 12 bands, 287 irreducible k-points): 6 s on 4 vCPUs (AMD EPYC).", "Together these used 95 vCPU-minutes."]}}